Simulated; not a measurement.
{"formula": "C15H10CsNO5", "space_group": "P2_1", "property": "refractive index and optical absorption", "method": {"name": "r²SCAN+rVV10 by independent particles, moved to HSE06's gap, without excitons, local fields, phonons or spin–orbit coupling", "program": "dft", "known_error": "In our tests on 54 crystals with direct gaps over 1.2 eV, it missed the refractive index measured below the gap by 3% on average, while Abbe numbers were about a quarter too high, and absorption near the edge was often only half the measured."}, "notes": ["Local fields would lower the index and the absorption most for light polarised perpendicular to its layers. In our tests on four layered semiconductors, that index less the one within the layers was 0.2 to 0.6 too high, so a large birefringence may be half the real one, and a small one many times too small or of the wrong sign.", "The onsets share the error of HSE06's gap. In our tests on 150 semiconductors to which it gave 1 to 4 eV, HSE06 missed the measured gap by 0.3 eV on average, and was up to about 1 eV too narrow in ionic ones.", "Coordinates of k are in the reciprocal axes of the conventional cell.", "The remaining notes are on the crystal's structure and ground state.", "The gap in r²SCAN+rVV10 is typically 20 to 30% too narrow, by our tests."], "structure": {"cell": {"a": 9.258, "b": 6.525, "c": 11.191, "beta": 100.78}, "sites": [["Cs", "2a", 0.0858, -0.0013, 0.1208], ["C", "2a", 0.0773, 0.5075, 0.3169], ["C", "2a", 0.0812, 0.5043, 0.4429], ["C", "2a", 0.2063, 0.5053, 0.2721], ["C", "2a", 0.2156, 0.4917, 0.6554], ["C", "2a", 0.214, 0.5004, 0.5237], ["C", "2a", 0.2684, 0.3025, 0.8998], ["C", "2a", 0.3431, 0.6845, 0.928], ["C", "2a", 0.3439, 0.5039, 0.3521], ["C", "2a", 0.3469, 0.5023, 0.4795], ["C", "2a", 0.3604, 0.4815, 0.8651], ["C", "2a", 0.3873, 0.0023, 0.4829], ["C", "2a", 0.3895, 0.0048, 0.6086], ["C", "2a", 0.4828, 0.5018, 0.561], ["C", "2a", 0.4866, 0.5002, 0.6925], ["C", "2a", 0.4788, 0.506, 0.3105], ["O", "2a", 0.1027, 0.4786, 0.6965], ["O", "2a", 0.2085, 0.3273, 0.99], ["O", "2a", 0.2022, 0.7744, 0.8986], ["O", "2a", 0.2696, 0.141, 0.8382], ["O", "2a", 0.3974, 0, 0.2338], ["N", "2a", 0.3526, 0.4972, 0.7328], ["H", "2a", 0.0197, 0.0043, 0.5211], ["H", "2a", 0.0283, 0.0125, 0.7441], ["H", "2a", 0.2053, 0.5018, 0.1746], ["H", "2a", 0.2193, 0.9201, 0.8776], ["H", "2a", 0.2881, 0.0099, 0.6437], ["H", "2a", 0.2838, 0.0019, 0.4188], ["H", "2a", 0.3713, 0.6527, 0.026], ["H", "2a", 0.4261, 0.7908, 0.9058], ["H", "2a", 0.4743, 0.4364, 0.8997], ["H", "2a", 0.4782, 0.5114, 0.2136]], "relaxed_in": "r²SCAN+rVV10", "starting_structure": "a measured one from the Crystallography Open Database"}, "values": {"refractive_index_at_long_wavelengths": 1.82, "electronic_permittivity": 3.32, "refractive_index_at_589_nm": 1.9, "refractive_index_at_589_nm_by_polarisation": {"along b": 1.57, "at 43° from c": 2.02, "at 32° from a": 2.06}, "birefringence_at_long_wavelengths": 0.405, "birefringence_at_589_nm": 0.485, "abbe_number": 13, "onset_of_direct_absorption_at_1_per_μm_eV": 3.19, "onset_above_band_gap_eV": 0.08, "onset_of_direct_absorption_at_10_per_μm_eV": 3.59, "direct_absorption_at_589_nm_per_μm": 0, "efficiency_of_an_ideal_solar_cell_0.5_μm_thick_by_direct_absorption_percent": 2.7}, "ground_state": {"method": "r²SCAN+rVV10", "program": "dft", "energy_above_hull_meV_per_atom": 180, "magnetic_order": "none"}, "notes_on_the_results": {"notes": ["Every transition is moved up by 0.93 eV, which makes the least direct gap 3.18 eV, as in HSE06. The band gap in HSE06 is 3.11 eV, and without phonons nothing is absorbed between the two.", "The transition across r²SCAN+rVV10's least direct gap, at the zone-boundary point k = (0, 0, 0.5), is weak: its Kane energy 2|p|²/m is 0.10 eV, as a mean over polarisations. The first transition at that point whose mean Kane energy is 1 eV or more lies 1.67 eV higher.", "Some polarisation reaches 1 per μm at 3.18 eV, and at 3.85 eV all of them do, a spread of 0.67 eV. The first polarisation lies at 16° from c and the last along b, 90° apart.", "Up to 10 eV, the mean ε₂, smoothed, has 7 peaks, of which the lowest in energy and the most prominent are 3.2 at 3.8 eV, 2.6 at 5.5 eV, 3.2 at 6.9 eV and 2.0 at 7.6 eV.", "Sunlight (AM1.5G) offers 1.3 mA/cm² above the band gap of 3.11 eV, of which a film 500 nm thick on a mirror, with no reflection at its front, absorbs 1.1 by direct transitions. With only the radiative loss of a perfect absorber with that gap, a film's efficiency would be 2.7%."]}, "run_times": {"this_property": ["HSE06 single point with band energies (64 atoms, 18 k-points, bands at 6 k-points): 76 s on 32 vCPUs (AMD EPYC).", "r²SCAN+rVV10 single point with independent-particle optics, 2 runs (64 atoms, 32 k-points): 59 s (1 k-point for the optics, 84 empty bands) and 9.6 min (158 empty bands) on 16 vCPUs (AMD EPYC).", "Together these used 3.5 vCPU-hours."]}}